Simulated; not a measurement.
{"formula": "MgCoAs2O7", "space_group": "P2_1/c", "property": "altermagnetism and spin splitting", "method": {"name": "r²SCAN+U (U = 2.3 eV on Co)", "program": "dft", "known_error": "Its classing of a given order agreed with a second analysis for all 137 antiferromagnets in our tests, so it is as sure as the calculated order and structure."}, "notes": ["These values belong to the calculated collinear order, which may well not be the real one, and another order would have others.", "The remaining notes are on the crystal's structure and ground state.", "In our tests on oxides, the gap in r²SCAN with a U missed measured ones by 0.5 eV on average, and was about as often too wide as too narrow.", "r²SCAN+U can choose the wrong magnetic order, or give one to a crystal that really has none."], "caution": "Some of these results are doubtful; see the notes after them.", "values": {"is_altermagnet": false, "largest_spin_moment_within_a_sphere_μB": 2.57, "best_other_order_less_best_altermagnet_meV_per_magnetic_atom": -0.3}, "structure": {"cell": {"a": 7.208, "b": 8.527, "c": 9.572, "beta": 114.73}, "sites": [["Mg", "4e", 0.2319, 0.0691, 0.1132], ["Co", "4e", 0.3065, 0.0573, 0.6722], ["As", "4e", 0.0458, 0.736, 0.7319], ["As", "4e", 0.4774, 0.7289, 0.0365], ["O", "4e", 0.0169, 0.5921, 0.6059], ["O", "4e", 0.1471, 0.2446, 0.7139], ["O", "4e", 0.0992, 0.5925, 0.1776], ["O", "4e", 0.2426, 0.6663, 0.901], ["O", "4e", 0.3642, 0.2414, 0.551], ["O", "4e", 0.4501, 0.5998, 0.6118], ["O", "4e", 0.4763, 0.0796, 0.3394]], "relaxed_in": "r²SCAN+U (U = 2.3 eV on Co)", "starting_structure": "a calculated one from the Materials Project"}, "ground_state": {"method": "r²SCAN+U", "program": "dft", "energy_above_hull_meV_per_atom": 4, "magnetic_order": "antiferromagnetic"}, "notes_on_the_results": {"notes": ["In the calculated order, spins are opposed in all of the Co–Co pairs at 4.38 Å and in all at 4.97 Å. The real crystal's pattern can be another.", "It isn't an altermagnet, since an inversion takes one spin's atoms to the other's, which makes the two spins' bands the same at every k-point. Of the orders that were searched, the best altermagnet lies within 0.5 meV per Co of it, which is too close to rank. That compares the best order of each sort on the structure and k-points of the search's rougher runs, and so leaves out what each gains by relaxing.", "The remaining notes are on the crystal's structure and ground state.", "The crystal's relaxation moved far from the starting structure."]}}